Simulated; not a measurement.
{"formula": "Sr2Ni2Rh", "space_group": "Immm", "property": "Bader charges", "method": {"name": "r²SCAN, with Bader's analysis of the density", "program": "our DFT code", "known_error": "In our tests on over 100 crystals, our DFT code's and VASP's mean charges of an element differed by 0.01 e in the median, and by about 0.3 e at most, in perchlorates, where our DFT code's match a calculation with all the electrons."}, "notes": ["A Bader charge is not an oxidation state: in a salt it's usually smaller, and in an alloy it also counts how the atoms share the space.", "Our own script averages the atoms' charges, and gives any maximum of the density on a bond between two like atoms of a non-metal or metalloid to those atoms.", "Electrons between the atoms, as in an electride, count as an atom's unless the density has a maximum there."], "values": {"mean_charges_e": {"Sr": 1.24, "Ni": -0.66, "Rh": -1.16}, "mean_basin_volumes_Å3": {"Sr": 19.0, "Ni": 19.4, "Rh": 26.5}}, "structure": {"cell": {"a": 4.377, "b": 5.033, "c": 9.387}, "sites": [["Sr", "4i", 0, 0, 0.3073], ["Ni", "4g", 0, 0.2412, 0], ["Rh", "2b", 0, 0.5, 0.5]], "relaxed_in": "r²SCAN", "starting_structure": "a calculated one from the Alexandria database"}, "ground_state": {"method": "r²SCAN", "program": "our DFT code", "energy_above_hull_meV_per_atom": 61, "magnetic_order": "none"}, "run_times": {"this_property": ["Our DFT code, r²SCAN single point with Bader charges (5 atoms, 864 k-points): 24 s on 4 vCPUs (AMD EPYC)."]}}